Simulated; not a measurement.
{"formula": "CsNa2CuO2", "space_group": "I4/mmm", "property": "effective masses", "method": {"name": "r²SCAN without spin–orbit coupling or phonons, as the bare bands' conductivity masses, averaged over each edge's carriers at 300 K", "program": "The DFT code and BoltzTraP2 26.3.1", "known_error": "We have no test on bands as narrow as its holes', whose masses depend strongly on the functional, and whose real carriers often hop as small polarons, while in our tests the electrons' masses of 12 semiconductors were 8% off HSE06's."}, "notes": ["A carrier's mass is the harmonic mean over directions.", "The distance to the next band is the least at one k-point, among the states within 0.1 eV of the edge.", "Coordinates of k are in the reciprocal axes of the conventional cell.", "The remaining notes are on the crystal's structure and ground state.", "r²SCAN binds monovalent Cu in oxides too weakly against divalent Cu and the metal, by about 0.1 eV for each Cu atom in our test against measurement. So it makes Cu₂O unstable against CuO and Cu, though the real one is stable.", "r²SCAN puts Cu's and Ag's filled d levels too high, so such a compound's gap is typically 0.8 to 1.5 eV too narrow, and can close."], "values": {"electron_mass_mₑ": 0.66, "electron_masses_by_direction_mₑ": {"in the ab plane": 0.59, "along c": 0.85}, "electron_density_of_states_mass_mₑ": 1.0, "effective_density_of_conduction_states_at_300_K_per_cm3": 2.7e+19, "conduction_bottom_at": "Γ", "distance_to_the_next_conduction_band_eV": 0.8, "hole_mass_mₑ": 3.5, "hole_masses_by_direction_mₑ": {"in the ab plane": 6.8, "along c": 1.8}, "hole_density_of_states_mass_mₑ": 13, "effective_density_of_valence_states_at_300_K_per_cm3": 1.2e+21, "valence_top_at": "zone-boundary point k = (0, 0, 1)", "distance_to_the_next_valence_band_eV": 0.0}, "structure": {"cell": {"a": 4.608, "c": 9.976}, "sites": [["Cs", "2a", 0, 0, 0], ["Na", "4d", 0, 0.5, 0.25], ["Cu", "2b", 0, 0, 0.5], ["O", "4e", 0, 0, 0.3199]], "relaxed_in": "r²SCAN", "starting_structure": "a calculated one, made by putting other elements into a structure from the Materials Project or the Crystallography Open Database and relaxing it with the learned potential PET-OMat"}, "ground_state": {"method": "r²SCAN", "program": "dft", "energy_above_hull_meV_per_atom": 1, "magnetic_order": "none"}, "notes_on_the_results": {"notes": ["Two bands meet at the valence top, to within 5 meV."]}, "run_times": {"this_property": ["r²SCAN single point with band energies, 6 runs (6 atoms, 75 k-points): from 5 s (bands at 23 k-points) to 28 s (bands at 320 k-points) on 4 vCPUs (Intel Xeon), summing to 83 s.", "BoltzTraP2, band interpolation and Boltzmann transport (6 atoms, 3 bands, 591 irreducible k-points): 32 s on 4 vCPUs (AMD EPYC).", "Together these used 7.7 vCPU-minutes."]}}